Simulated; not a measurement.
{"formula": "SrPd6Ge4", "space_group": "P-6m2", "property": "electric field gradients and quadrupole couplings", "method": {"name": "r²SCAN", "program": "our DFT code", "known_error": "In our tests on 74 crystals, 83 quadrupole couplings of various elements lay typically 10% from the measured ones, and within 25% four times in five, though small ones can be far off."}, "notes": ["The gradients are for atoms at rest. Vzz is the tensor's principal value of largest size. A coupling is the size of eQVzz/h, for the isotope's tabulated quadrupole moment Q (Stone, IAEA, INDC(NDS)-0833, 2021). A site's number counts its element's sites in the structure's order."], "caution": "Some of these results are doubtful; see the notes after them.", "structure": {"cell": {"a": 7.292, "c": 4.012}, "sites": [["Sr", "1a", 0, 0, 0], ["Pd", "3j", 0.5353, 0.4647, 0], ["Pd", "3k", 0.2023, 0.7977, 0.5], ["Ge", "1c", "1/3", "2/3", 0], ["Ge", "3k", 0.8046, 0.1954, 0.5]], "relaxed_in": "r²SCAN", "starting_structure": "a calculated one from the Alexandria database"}, "values": {"sites": {"Sr": {"Vzz_1e21_V_per_m2": -1.6, "asymmetry": 0.0, "isotope": "87Sr", "quadrupole_coupling_size_MHz": 11.8, "highest_NQR_line_MHz": 1.97}, "Pd1": {"Vzz_1e21_V_per_m2": -1.09, "asymmetry": 0.93, "isotope": "105Pd", "quadrupole_coupling_size_MHz": 17.4, "highest_NQR_line_MHz": 4.66}, "Pd2": {"Vzz_1e21_V_per_m2": 2.82, "asymmetry": 0.85, "isotope": "105Pd", "quadrupole_coupling_size_MHz": 45.0, "highest_NQR_line_MHz": 12.2}, "Ge1": {"Vzz_1e21_V_per_m2": -0.75, "asymmetry": 0.0, "Vzz_axis": "along c", "isotope": "73Ge", "quadrupole_coupling_size_MHz": 3.54, "highest_NQR_line_MHz": 0.589}, "Ge2": {"Vzz_1e21_V_per_m2": 6.78, "asymmetry": 0.68, "Vzz_axis": "at right angles to c", "isotope": "73Ge", "quadrupole_coupling_size_MHz": 32.1, "highest_NQR_line_MHz": 5.15}}}, "ground_state": {"method": "r²SCAN", "program": "our DFT code", "energy_above_hull_meV_per_atom": 0, "magnetic_order": "none"}, "notes_on_the_results": {"notes": ["By Löwdin's projections, Ge1's p orbital along the axis of Vzz holds 0.96 electrons, and the two across it 0.94 each on average; Ge2's p orbital along the axis of Vzz holds 0.84 electrons, and the two across it 0.98 each on average. These counts move charge from anions to cations, so they compare only between sites with like neighbours, and to about 0.03 electron. In our tests an imbalance of under 0.2 electron followed the gradient poorly.", "The gradient at Pd1 and Pd2 is what is left of large parts that cancel. In our repeats of gradients over 0.3 × 10²¹ V/m² that passed our other checks, our DFT code's and VASP's sizes differed by over a quarter at 3 of 36 sites of Pd and 12 of 55 of Pt.", "At Sr, Pd1 and Pd2, a coarser mesh of k-points may change the gradient by up to a quarter, or by 0.04 × 10²¹ V/m² where it is small.", "Where the asymmetry is near 1, Vzz's sign and axis say little."]}, "run_times": {"this_property": ["Our DFT code, r²SCAN single point with electric field gradients (11 atoms, 1,296 k-points): 15 s on 16 vCPUs (AMD EPYC).", "Our DFT code, r²SCAN single point with electric field gradients (11 atoms, 588 k-points): 30 s on 4 vCPUs (AMD EPYC).", "Our DFT code, r²SCAN single point (11 atoms, 588 k-points): 44 s on 4 vCPUs (AMD EPYC).", "Together these used 8.9 vCPU-minutes."]}}